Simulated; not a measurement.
{"fragment": "CH", "formula": "CH", "covered_by": "C*, 4 in the cell, or 3.9 a nm²", "face": "Ir(111)", "about": "Part of a network of reactions for the thermal atomic layer deposition of Ir on itself. The slab was cut from the crystal at rev-vdW-DF2's lattice (a = 3.859 Å), and is 11.1 Å thick, with its lowest 67% of atoms held. In rev-vdW-DF2's tests of this slab with Cl, CO and an adatom, a finer k-mesh than the energies' moved an energy of adsorption by up to 0.02 eV (1.0%), a wider cell (where the site was the same) by 0.05 eV (2.3%), and more held layers by 0.06 eV (2.9%), where the percentages are of those energies' mean size.", "method": "Plane-wave PAW DFT in our DFT code. rev-vdW-DF2 made the structures and vibrations, from starts that learned potentials proposed, and r²SCAN+rVV10, optB88-vdW and RPBE are single points on those structures. optB88-vdW is close kin to rev-vdW-DF2, so their agreement shows little. RPBE has no dispersion, so it binds large fragments too weakly, to the slab and to each other. A star marks what is adsorbed. Energies are electronic, with no zero-point energy unless they say so. PET-MAD ran with D3 dispersion. The slab is Ir96, with its lowest 64 atoms held, in a cell of 1.03 nm² by 27.5 Å, with a dipole correction. Its k-mesh is 2×2 shifted for structures and 3×3 shifted for energies, which are extrapolated from a Gaussian smearing of 0.2 eV. Each energy had a search for lower electronic states. rev-vdW-DF2's also tested for a magnet, and the other methods have spin only where it found one. In a bond or a structure the slab's atoms are marked (s) and the layer's (l), and z is from the slab's highest atom under the layer alone. Atoms count as bonded within 1.22 times the sum of their covalent radii plus 0.1 Å, and hollows of different stacking aren't told apart. Wavenumbers are with the slab held still, so by the reduced mass the stretch of a bond to one of its atoms is too low, by up to about half where that atom is much the lighter. The layer is held still too, so the stretch of a heavy atom's bond to one of its light atoms can be several times too low. The layer's copies are spectators, and whatever the equation names is added to them. Every structure has that same count, which stay whole on the slab but are arranged anew, and its energy is taken against the layer alone, as its own search arranged it, which needn't be the lowest way. What is added can squeeze the spectators into the rest of a small cell, which can cost more than on a wide face at this coverage. Only a metal atom that is added, bare or in a complex, may bond to spectators, and not if one of its ligands is their like. Any other bond to one counts as another species, and so as another step. Whether such a layer would form, or last at a process's temperature, isn't tested here.", "the_layer_alone_in_rev-vdW-DF2": {"copies_by_their_bonds": {"C to 3 Ir": 4}}, "known_errors": ["Against 9 binding energies of H, O and small molecules on Ru, Rh and Ir, derived from measurements, the mean absolute error was 0.33 eV (29% of the mean size) in rev-vdW-DF2, 0.49 (43%) in r²SCAN+rVV10, 0.33 (29%) in optB88-vdW and 0.29 (25%) in RPBE. In rev-vdW-DF2, all of them were too strong. RPBE's error is mostly that of NH₃ and two alkanes, which it binds too weakly or not at all. In rev-vdW-DF2, 7 differences between them of over 0.2 eV (0.61 on average) were 25% off, and 100% had the right sign. So rev-vdW-DF2 missed our pass mark (0.2 eV and 25%, with differences under 50% off and 85% right in sign). Trends between faces are barely tested. No measured case had a halogen, a precursor or a large ligand, or was on Mo or a compound.", "That check is of clean faces. Among spectators only two values were checked, water's binding among O on Ru and CO's barrier to burning among O on Rh (with 0.44 of a layer, against the measured 0.5), and the mean absolute error was 0.18 eV (20% of the mean size) in rev-vdW-DF2, 0.33 (37%) in r²SCAN+rVV10, 0.18 (21%) in optB88-vdW and 0.27 (30%) in RPBE. These are too few for a pass.", "A lower arrangement may exist. A fragment that is no step's reactant has seldom had such a start.", "Of 161 random states and tops on covered faces, a search twice as long from another seed found one lower by over 0.1 eV for 29 (18%), by 1.12 eV at most, and only a higher one for 25. It found one for 1 of the 2 that had none.", "In 14 random cases with no spin in the narrower cells, VASP's r²SCAN+rVV10 gave the saddles' heights over their two ends within 0.008 eV of this program's on average (1.0% of their mean size), and 0.04 eV at worst."], "search": "The learned potential PET-MAD relaxed 56 starts, and then 32 changes to the lowest. Some were set aside, as it bonded to a spectator (2 starts). Another learned potential relaxed the lowest again. DFT relaxed 3 of the proposed structures.", "reaction": "CH4(g) → CH* + 1.5 H2(g)", "its_energy_eV": {"covered": {"rev-vdW-DF2": 0.88, "r²SCAN+rVV10": 0.93, "optB88-vdW": 0.94, "RPBE": 1.28, "range": "0.40 eV, 40% of their mean size (0.06 eV without RPBE)", "signs": "agree"}, "clean": {"rev-vdW-DF2": 0.41, "r²SCAN+rVV10": 0.41, "optB88-vdW": 0.49, "RPBE": 0.82}}, "rise_from_the_clean_face_eV": {"rev-vdW-DF2": 0.47, "r²SCAN+rVV10": 0.52, "optB88-vdW": 0.45, "RPBE": 0.46, "range": "0.07 eV, 15% of their mean size (0.07 eV without RPBE)", "signs": "agree"}, "in_rev-vdW-DF2": {"bonded": "C to 3 Ir", "bonded_on_the_clean_face": "C to 3 Ir", "bonds_to_the_slab_Å": {"C1–Ir(s)": [2.01, 2.01, 2.01]}, "own_bonds_Å": {"C1–H2": 1.1}, "bader_charge_e": -0.27, "bader_charges_e": {"C1": -0.39, "H2": 0.12}, "work_function_eV": {"the_layer_alone": 5.92, "with_it": 5.69}, "wavenumbers_cm-1": "417 426 669 735 742 3033", "to_the_nearest_spectators_Å": ["C1–C(l) 4.17", "C1–C(l) 4.18", "C1–C(l) 4.18"], "structure_Å": "C1 0.00 0.00 1.29; H2 0.00 -0.01 2.39; Ir(s) -0.03 -1.56 0.02; Ir(s) -1.32 0.83 0.02; Ir(s) 1.37 0.75 0.02; C(l) -4.06 -0.91 1.08; C(l) 1.37 3.94 1.05; C(l) 2.74 -3.15 1.06"}, "run_times": ["a search for a fragment's layers with the learned potential PET-MAD (116 atoms): 1,825 s on 16 vCPUs (AMD EPYC).", "anneals by molecular dynamics, and relaxations with a learned potential, and not DFT (100 atoms): 67 s on one shared H100.", "relaxations with a learned potential, and not DFT, 2 runs (100 to 102 atoms): 1 to 2 s each on one shared H100.", "rev-vdW-DF2 relaxation of a slab in our DFT code, 8 runs (100 to 102 atoms): 61 to 161 s each on 16 vCPUs (AMD EPYC, Intel Xeon).", "rev-vdW-DF2 single point on a slab in our DFT code, with a search for lower electronic states, 3 runs (100 to 102 atoms): 84 to 638 s each on 16 vCPUs (AMD EPYC, Intel Xeon).", "a search for a fragment's poses with the learned potential PET-MAD (98 atoms): 98 s on 16 vCPUs (AMD EPYC).", "a search for a fragment's poses among spectators with the learned potential PET-MAD (102 atoms): 200 s on 16 vCPUs (Intel Xeon).", "r²SCAN+rVV10 single point on a slab in our DFT code, with a search for lower electronic states, 2 runs (100 to 102 atoms): 222 to 540 s each on 16 vCPUs (AMD EPYC, Intel Xeon).", "optB88-vdW single point on a slab in our DFT code, with a search for lower electronic states, 2 runs (100 to 102 atoms): 59 to 146 s each on 16 vCPUs (AMD EPYC, Intel Xeon).", "RPBE single point on a slab in our DFT code, with a search for lower electronic states, 2 runs (100 to 102 atoms): 48 to 58 s each on 16 vCPUs (AMD EPYC).", "rev-vdW-DF2 force constants of an adsorbate by finite differences in our DFT code (102 atoms): 375 s on 16 vCPUs (AMD EPYC)."]}